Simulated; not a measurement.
{"formula": "BaNi5As2", "space_group": "Immm", "property": "relaxed structure and formation energy", "method": {"name": "r²SCAN", "program": "dft", "known_error": "On magnetic metals in our tests, it missed measured formation enthalpies by 0.08 eV per atom and volumes by 2% on average. Its competing phases and elements may have used any of our builds. Put on one zero, their energies agreed within 0.13 meV per atom in nine of ten, but about one magnetic run in fifty ended in another state."}, "notes": ["A learned potential took the relaxation's first steps, and DFT finished it. No distortion of lower symmetry was looked for, except any that an order of spins or orbitals brings, so the crystal may be unstable against one.", "The hull is built from a list of measured and predicted phases of these elements, in the same method. Most of those were relaxed by a learned potential and then loosely by DFT, which in a few left the potential's cell as it was.", "In our tests the cohesive energies of 22 transition metals missed by 0.4 eV per atom on average, and a compound carries its elements' errors in proportion.", "The states at the Fermi level are averaged over about 0.1 eV.", "A label such as Ni1 counts that element's sites, in the structure's order.", "The formation energy is relative to bcc Ba, ferromagnetic fcc Ni and black As (not its usual form).", "Our list of phases has no other structure of this formula, so none was compared."], "caution": "Some of these results are doubtful; see the notes after them.", "values": {"formation_energy_eV_per_atom": -0.288, "energy_above_hull_meV_per_atom": 189, "cohesive_energy_eV_per_atom": 4.17, "band_gap_eV": 0.0, "states_at_fermi_level_per_eV_per_atom": 0.72, "unenhanced_sommerfeld_coefficient_mJ_per_K2_per_mol_of_atoms": 1.7, "density_g_per_cm3": 7.78, "volume_Å3_per_atom": 15.5, "magnetic_order": "ferromagnetic", "kind_of_order_is_decided_in_this_method": false, "net_moment_μB_per_formula_unit": 1.03, "dimensions_of_bonding": 3, "is_polar": false, "nearest_neighbours_Å": {"Ni–As": 2.27, "Ba–As": 3.2}, "neighbours": {"Ba": "4 As at 3.20 Å [BaAs₄ square, angles 75 to 105°; 4 more As at 4.02 Å]", "Ni1": "2 As at 2.27 Å (180° apart) and 8 Ni at 2.74 Å", "Ni2": "3 As (1 at 2.35 and 2 at 2.40 Å) and 6 Ni (1 at 2.41 and 5 at 2.74 to 3.04 Å)", "As": "7 Ni (1 at 2.27, 2 at 2.35 and 4 at 2.40 Å) and 2 Ba at 3.20 Å"}, "shortest_distances_of_other_pairs_Å": {"Ba–Ni": 3.25, "Ba–Ba": 3.88}, "lowest_mixture_of_other_formulas": [{"formula": "BaNi9As5", "space_group": "P6_3/mmc", "share_of_atoms": 0.536, "formation_energy_eV_per_atom": -0.484, "structure_is_from": "the Materials Project"}, {"formula": "Ni", "share_of_atoms": 0.304}, {"formula": "Ba5As4", "space_group": "Cmce", "share_of_atoms": 0.161, "formation_energy_eV_per_atom": -1.357, "structure_is_by_analogy": true}], "energy_above_that_mixture_meV_per_atom": 189}, "structure": {"cell": {"a": 3.881, "b": 6.641, "c": 9.622}, "sites": [["Ba", "2a", 0, 0, 0], ["Ni", "2d", 0.5, 0, 0.5], ["Ni", "8l", 0, 0.1815, 0.3421], ["As", "4j", 0.5, 0, 0.2643]], "relaxed_in": "r²SCAN", "before_relaxation": {"source": "a guess, made by putting other elements into a known structure and scaling its cell", "space_group": "Immm", "cell": {"a": 3.84, "b": 6.9, "c": 9.378}, "sites": [["Ba", "2a", 0, 0, 0], ["Ni", "2d", 0.5, 0, 0.5], ["Ni", "8l", 0, 0.1851, 0.3544], ["As", "4j", 0.5, 0, 0.2489]]}}, "notes_on_the_results": {"notes": ["Through its 4 As, Ba shares edges with 2 Ba and 4 Ni, and corners with 20 Ni. Through its 2 As, Ni1 shares corners with 4 Ba and 12 Ni (Ni–As–Ni 72 to 116°). Through its 3 As, Ni2 shares edges with 1 Ba and 3 Ni, and corners with 4 Ba and 12 Ni (Ni–As–Ni 72 to 144°).", "The magnetic order is undecided, since the lowest states are too close to rank with confidence. DFT often gives a metal weak moments that the real one lacks, so this one's may not be real."]}, "run_times": {"relaxation_and_ground_state": ["The learned potential PET-OMat, first guess at the structure, which DFT may not use (8 atoms): 7 s on 4 vCPUs (AMD EPYC).", "r²SCAN single point, 11 runs (8 atoms): from 8 s (288 k-points, light settings) to 39 s (288 k-points, spin-polarised, light settings) on 4 vCPUs (AMD EPYC), summing to 3.6 min.", "r²SCAN single point, 7 runs (spin-polarised): from 11 s to 17 s (both of those: 16 atoms, 144 k-points, light settings) on 16 vCPUs (AMD EPYC), summing to 1.7 min.", "r²SCAN relaxation, 2 runs (8 atoms): 13 s (675 k-points, 6 steps) and 17 s (288 k-points, spin-polarised, 7 steps) on 16 vCPUs (AMD EPYC).", "r²SCAN single point with band energies (8 atoms, 675 k-points, bands at 300 k-points, spin-polarised): 31 s on 16 vCPUs (AMD EPYC).", "Together these used 59 vCPU-minutes."]}}